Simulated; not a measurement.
{"case": "N in place of Ge at the interface of GeO₂ on Ge(001)", "method": "The results below are calculated by density functional theory, and not measured. Each follows the name of its functional. The learned potential PET-MAD relaxed 281 starting structures. From its lowest, undistorted sites, forms found in other regions and displacements of the best, r²SCAN in our DFT code (PAW, 500 eV, Gaussian smearing of 0.1 eV) relaxed 45 to 0.02 eV/Å on a shifted 3×3 k-mesh, and gave the listed sites' values on 5×5. The slab has a dipole correction. Its two ends are held, at the distance that PET-MAD's relaxation or else the clean cell gave, unless r²SCAN's stress across it was over 0.3 GPa and so reset that. HSE06, also in our DFT code, ran on the whole cell at r²SCAN's structures. Its value is its difference from r²SCAN on 2×2, added to r²SCAN's. Taking that on 2×2 with another shift instead moves the energies and shifts that are given by up to 0.09 eV. A site has spin only where a moment is given, but HSE06 also allows it on the others that have no wide gap. Nothing has spin–orbit coupling.", "check_against_measurements": "This method failed its check against measurements: at Si/SiO₂, r²SCAN missed six segregation energies from silicon's interior by 0.46 eV (root mean square), binding all five donors and acceptors 0.4 to 0.5 eV too weakly, and HSE06 did no better. Four energies that involve the oxide's interior put the dopant 2.5 to 4.6 eV too high there, and five potential steps missed measured changes in the band offset, mostly at unknown densities of dopant, by 1.06 eV, against 0.64 eV for guessing no change. No measurement tested the offsets themselves, which site is lowest, or any interface but SiO₂ on Si and on SiC.", "numerical_checks": "In 13 cases at insulators, r²SCAN single points in VASP came within 0.06 eV of our DFT code's for one segregation energy each and any shift, and a finer k-mesh moved those by up to 0.03 eV. A longer search found one lower site for that energy, of N by 0.18 eV, and a form of Se in Si that only a dense sheet can take.", "limits": "This is one ordered interface at 0 K, with one dopant atom in each cell. It has no steps, dislocations, vacancies, clusters or second phases, which can dominate a real sample, and nothing tests whether so much of the dopant would dissolve.", "interface": "Calculated figures here are r²SCAN's, unless another method is named. The slab has 30 Å of Ge(001), at r²SCAN's lattice constant (a = 5.676 Å), under 17 Å of GeO₂. The oxide is one small network of GeO₄ tetrahedra, of about 3.6 g/cm³ on average, which stands in for the glass but repeats with the cell. The middle of its widest cage is about 2.9 Å from the nearest atom. No bond dangles, and hydrogen closes both outer faces. The cell has four Ge atoms that bond both to O and to the semiconductor, with which they are counted. They lie in one plane, and each has two O neighbours. Two O atoms each bridge two of them. It is from 96 networks that were annealed by switching bonds under a model of springs. Of the denser ones, the learned potential PET-MAD picked and annealed four of low energy, and r²SCAN's energies chose among those. A real interface has many local structures, and this is only one. It was relaxed in r²SCAN with its top free, and its outer atoms at both ends are held from then on. Two dozen coolings of 3 ps with PET-MAD, which began at 700 to 1900 K, all returned to it.", "definitions": "The segregation energy is that of the cell with N on the lowest site found at the interface, less that with it on the lowest found in one side's interior, both in place of Ge. It is negative where the dopant prefers the interface, which reaches from about 3.6 Å under the boundary to 3.5 Å over it. The boundary is the height at which Ge, below, meets GeO₂. The energies in sites count from that lowest site at the interface. Every cell is neutral and has one dopant, so in an interior too the dopants form a sheet. Its carriers can pass to the other side, 1 to 2 nm away, so that reference isn't a bulk crystal's at a set Fermi level. The shift, or potential step, is the rise that the dopant gives to the bands of GeO₂ against those of Ge, from the electrostatic potential at each side's deep atoms. N was also tried in place of O or as an interstitial, with DFT only where the potential put that near the lowest. Sites that replace different atoms are compared at the chemical potentials that the crystals Ge and GeO₂ set, which is the oxygen-poor limit, with silica or germania in the quartz form.", "warnings": ["There is no value at a lower density, so how far the results are from a lone dopant's is untested.", "Some of these results are doubtful; see the notes after them."], "dopant_density_in_1e14_per_cm2": 1.55, "segregation_energy_eV": {"from the interior of Ge": {"r2SCAN": -0.86, "HSE06": -0.87}, "from the interior of GeO₂": {"r2SCAN": null, "HSE06": null}}, "potential_step_eV": {"r2SCAN": -0.02, "HSE06": -0.03}, "lowest_site_at_the_interface": {"relaxed_in": "r2SCAN", "place": "the second atomic layer of Ge", "sort": "in place of Ge", "height_over_the_boundary_A": -1.7, "neighbours": "3 Ge at 1.92 to 1.96 Å", "replaces_atom": 7, "moved_off_that_site_A": 0.5, "moment_muB": {"r2SCAN": 1.0}}, "partition_energy_eV": {"inside GeO₂ less inside Ge": {"r2SCAN": null, "HSE06": null}}, "over_all_sorts_of_site_in_r2SCAN": {"lowest_sort": {"at the interface": "in place of O", "inside Ge": "in place of Ge"}, "segregation_energy_eV": {"from the interior of Ge": -1.34}, "potential_step_eV": 0.07}, "sites": [{"relaxed_in": "r2SCAN", "place": "the interior of Ge", "sort": "in place of Ge", "height_over_the_boundary_A": -13.3, "neighbours": "4 Ge at 2.14 Å", "replaces_atom": 37, "counts_as_the_interface": false, "energy_eV": {"r2SCAN": 0.86, "HSE06": 0.87}}, {"relaxed_in": "r2SCAN", "place": "the sixth atomic layer of Ge", "sort": "in place of Ge", "height_over_the_boundary_A": -7.6, "neighbours": "4 Ge at 2.12 to 2.15 Å", "replaces_atom": 22, "counts_as_the_interface": false, "energy_eV": {"r2SCAN": 0.8}}, {"relaxed_in": "r2SCAN", "place": "the third atomic layer of Ge", "sort": "in place of Ge", "height_over_the_boundary_A": -3.4, "neighbours": "4 Ge at 2.05 to 2.22 Å", "replaces_atom": 11, "counts_as_the_interface": true, "energy_eV": {"r2SCAN": 0.71}, "potential_step_eV": {"r2SCAN": -0.12}}, {"relaxed_in": "r2SCAN", "place": "the second atomic layer of Ge", "sort": "in place of Ge", "height_over_the_boundary_A": -2.4, "neighbours": "3 Ge at 1.89 to 1.97 Å", "replaces_atom": 6, "moved_off_that_site_A": 0.7, "moment_muB": {"r2SCAN": 1.0}, "counts_as_the_interface": true, "energy_eV": {"r2SCAN": 0.23}, "potential_step_eV": {"r2SCAN": 0.13}}, {"relaxed_in": "r2SCAN", "place": "the second atomic layer of Ge", "sort": "in place of Ge", "height_over_the_boundary_A": -1.9, "neighbours": "4 Ge at 2.03 to 2.16 Å", "replaces_atom": 5, "largest_move_of_another_atom_A": 0.8, "counts_as_the_interface": true, "energy_eV": {"r2SCAN": 0.28}, "potential_step_eV": {"r2SCAN": -0.18}}, {"relaxed_in": "r2SCAN", "place": "the second atomic layer of Ge", "sort": "in place of Ge", "height_over_the_boundary_A": -1.9, "neighbours": "4 Ge at 2.01 to 2.22 Å", "replaces_atom": 6, "counts_as_the_interface": true, "energy_eV": {"r2SCAN": 0.33}, "potential_step_eV": {"r2SCAN": -0.08}}, {"relaxed_in": "r2SCAN", "place": "the second atomic layer of Ge", "sort": "in place of Ge", "height_over_the_boundary_A": -1.7, "neighbours": "3 Ge at 1.92 to 1.96 Å", "replaces_atom": 7, "moved_off_that_site_A": 0.5, "moment_muB": {"r2SCAN": 1.0}, "counts_as_the_interface": true, "energy_eV": {"r2SCAN": 0.0, "HSE06": 0.0}, "potential_step_eV": {"r2SCAN": -0.02, "HSE06": -0.03}}, {"relaxed_in": "r2SCAN", "place": "the second atomic layer of Ge", "sort": "in place of Ge", "height_over_the_boundary_A": -1.6, "neighbours": "3 Ge at 1.93 to 1.96 Å", "replaces_atom": 5, "moved_off_that_site_A": 0.5, "largest_move_of_another_atom_A": 0.7, "moment_muB": {"r2SCAN": 1.0}, "counts_as_the_interface": true, "energy_eV": {"r2SCAN": 0.29}, "potential_step_eV": {"r2SCAN": -0.06}}, {"relaxed_in": "r2SCAN", "place": "the first atomic layer of Ge", "sort": "in place of Ge", "height_over_the_boundary_A": -1.4, "neighbours": "1 O at 1.41 Å and 2 Ge at 1.95 to 1.98 Å", "replaces_atom": 2, "moved_off_that_site_A": 0.9, "largest_move_of_another_atom_A": 0.9, "counts_as_the_interface": true, "energy_eV": {"r2SCAN": 2.94}, "potential_step_eV": {"r2SCAN": 0.27}}, {"relaxed_in": "r2SCAN", "place": "the interface", "sort": "in place of O", "height_over_the_boundary_A": 1.8, "neighbours": "3 Ge at 1.81 to 1.89 Å", "replaces_atom": 161, "moved_off_that_site_A": 1.1, "largest_move_of_another_atom_A": 0.9, "counts_as_the_interface": true, "energy_eV": {"r2SCAN": -0.48, "HSE06": -0.56}, "potential_step_eV": {"r2SCAN": 0.07, "HSE06": 0.03}}, {"relaxed_in": "r2SCAN", "place": "the interface", "sort": "in place of O", "height_over_the_boundary_A": 1.8, "neighbours": "3 Ge at 1.81 to 1.88 Å", "replaces_atom": 163, "moved_off_that_site_A": 0.5, "largest_move_of_another_atom_A": 1.0, "counts_as_the_interface": true, "energy_eV": {"r2SCAN": -0.43}, "potential_step_eV": {"r2SCAN": 0.19}}, {"relaxed_in": "r2SCAN", "place": "the interior of GeO₂", "sort": "in place of O", "height_over_the_boundary_A": 7.2, "neighbours": "2 Ge at 1.83 Å", "replaces_atom": 149, "moment_muB": {"r2SCAN": 1.0}, "counts_as_the_interface": false, "energy_eV": {"r2SCAN": 0.31}, "raises_the_upper_ends_levels_against_the_lowers_by_eV": {"r2SCAN": 0.16}}, {"relaxed_in": "r2SCAN", "place": "the interior of GeO₂", "sort": "in place of O", "height_over_the_boundary_A": 7.3, "neighbours": "2 Ge at 1.83 to 1.84 Å", "replaces_atom": 135, "moment_muB": {"r2SCAN": 1.0}, "counts_as_the_interface": false, "energy_eV": {"r2SCAN": 0.34}, "raises_the_upper_ends_levels_against_the_lowers_by_eV": {"r2SCAN": 0.17}}, {"relaxed_in": "r2SCAN", "place": "the interior of GeO₂", "sort": "in place of Ge", "height_over_the_boundary_A": 9.5, "neighbours": "3 O at 1.27 to 1.37 Å", "replaces_atom": 111, "moved_off_that_site_A": 1.1, "largest_move_of_another_atom_A": 1.2, "moment_muB": {"r2SCAN": 1.0}, "counts_as_the_interface": false, "energy_eV": {"r2SCAN": 6.94}, "raises_the_upper_ends_levels_against_the_lowers_by_eV": {"r2SCAN": -0.21}}, {"relaxed_in": "r2SCAN", "place": "the interior of GeO₂", "sort": "in place of Ge", "height_over_the_boundary_A": 9.7, "neighbours": "3 O at 1.21 to 1.50 Å", "replaces_atom": 111, "moved_off_that_site_A": 1.4, "largest_move_of_another_atom_A": 2.8, "moment_muB": {"r2SCAN": 1.0}, "counts_as_the_interface": false, "energy_eV": {"r2SCAN": 6.93, "HSE06": 6.92}, "raises_the_upper_ends_levels_against_the_lowers_by_eV": {"r2SCAN": 0.22}}], "change_in_an_electrons_potential_energy": {"about": "In r²SCAN, with the dopant on that lowest site: the median over the other atoms in slices of 4 Å, against the deep atoms of Ge.", "height_over_the_boundary_A": [-30, -26, -22, -18, -14, -10, -6, -2, 2, 6, 10, 14, 16], "eV": [0.0, 0.0, 0.0, 0.0, 0.01, 0.01, 0.03, 0.06, -0.01, -0.01, -0.02, -0.02, -0.03]}, "why_null": ["For r²SCAN's segregation energy from GeO₂, HSE06's segregation energy from GeO₂, r²SCAN's partition energy and HSE06's partition energy: such values for the interior of SiO₂ missed measurements by 2.5 eV or more, so the calculated energies in the oxide are given only in sites."], "structures": {"about": "Cartesian positions in Å, both relaxed in r²SCAN. The doped one has the lowest site at the interface, and began from PET-MAD's relaxed structure. Atoms count from 1.", "cell": [[8.0271, 0.0, 0.0], [0.0, 8.0271, 0.0], [0.0, 0.0, 61.9253]], "boundary_z": 37.73, "held_atoms": [81, 82, 83, 84, 85, 86, 87, 88, 89, 90, 91, 92, 93, 94, 95, 96, 104, 108, 113, 118, 119, 120, 121, 123, 129, 133, 139, 144], "clean": ["Ge 3.876 1.667 37.142", "Ge 4.126 6.406 37.097", "Ge 8.001 2.285 37.131", "Ge 0.034 5.613 37.296", "Ge 5.948 2.057 35.851", "Ge 6.129 6.059 35.801", "Ge 1.938 1.941 35.719", "Ge 2.028 5.996 35.889", "Ge 5.991 4.042 34.399", "Ge 6.077 0.048 34.403", "Ge 1.945 7.948 34.366", "Ge 2.034 4.014 34.407", "Ge 4.010 4.025 32.954", "Ge 4.020 8.002 33.017", "Ge 8.015 0.002 32.912", "Ge 0.000 4.018 33.002", "Ge 4.016 1.987 31.580", "Ge 4.012 6.030 31.547", "Ge 0.015 2.031 31.545", "Ge 8.003 6.001 31.542", "Ge 6.019 2.004 30.143", "Ge 6.008 6.009 30.115", "Ge 2.022 2.011 30.133", "Ge 1.997 6.024 30.135", "Ge 6.009 4.001 28.705", "Ge 6.021 8.028 28.713", "Ge 2.003 0.003 28.713", "Ge 2.014 4.017 28.712", "Ge 4.010 4.012 27.280", "Ge 4.012 0.000 27.293", "Ge -0.001 0.002 27.289", "Ge 0.000 4.008 27.296", "Ge 4.009 2.003 25.865", "Ge 4.014 6.023 25.867", "Ge -0.001 2.007 25.868", "Ge -0.001 6.017 25.874", "Ge 6.018 2.006 24.447", "Ge 6.022 6.020 24.448", "Ge 2.004 2.004 24.444", "Ge 2.005 6.019 24.449", "Ge 6.019 4.013 23.027", "Ge 6.021 8.027 23.026", "Ge 2.004 8.024 23.025", "Ge 2.006 4.013 23.026", "Ge 4.013 4.013 21.605", "Ge 4.013 8.025 21.606", "Ge -0.001 8.026 21.603", "Ge -0.001 4.013 21.605", "Ge 4.013 2.006 20.185", "Ge 4.013 6.020 20.183", "Ge -0.001 2.007 20.183", "Ge 8.026 6.019 20.183", "Ge 6.019 2.006 18.763", "Ge 6.019 6.019 18.762", "Ge 2.006 2.006 18.763", "Ge 2.006 6.020 18.762", "Ge 6.019 4.013 17.341", "Ge 6.020 8.027 17.341", "Ge 2.006 8.027 17.341", "Ge 2.006 4.013 17.341", "Ge 4.013 4.013 15.920", "Ge 4.013 8.027 15.920", "Ge -0.001 8.027 15.920", "Ge -0.001 4.013 15.921", "Ge 4.013 2.006 14.499", "Ge 4.013 6.020 14.500", "Ge 0.000 2.006 14.500", "Ge 0.000 6.020 14.500", "Ge 6.020 2.007 13.079", "Ge 6.020 6.020 13.079", "Ge 2.006 2.006 13.079", "Ge 2.006 6.020 13.079", "Ge 6.020 4.013 11.660", "Ge 6.020 8.027 11.660", "Ge 2.006 8.027 11.660", "Ge 2.006 4.013 11.660", "Ge 4.013 4.014 10.243", "Ge 4.013 8.027 10.243", "Ge 0.000 8.027 10.243", "Ge 0.000 4.014 10.243", "Ge 4.014 2.007 8.832", "Ge 4.014 6.020 8.832", "Ge 0.000 2.007 8.832", "Ge 0.000 6.020 8.832", "Ge 6.020 2.007 7.413", "Ge 6.020 6.020 7.413", "Ge 2.007 2.007 7.413", "Ge 2.007 6.020 7.413", "H 6.020 0.818 6.450", "H 6.020 3.196 6.450", "H 6.020 7.209 6.450", "H 6.020 4.831 6.450", "H 2.007 3.196 6.450", "H 2.007 0.818 6.450", "H 2.007 4.831 6.450", "H 2.007 7.209 6.450", "Ge 7.609 3.273 45.441", "Ge 7.651 6.849 49.259", "Ge 2.911 5.991 44.554", "Ge 0.466 4.006 48.285", "Ge 5.401 6.855 42.627", "Ge 3.297 4.952 49.838", "Ge 0.066 1.557 40.269", "Ge 3.054 3.064 53.913", "Ge 3.123 2.683 40.228", "Ge 0.782 6.549 40.362", "Ge 4.555 3.176 44.752", "Ge 0.367 4.806 53.987", "Ge 4.250 2.291 51.121", "Ge 4.688 7.816 49.187", "Ge 3.561 0.571 46.463", "Ge 5.453 1.869 42.007", "Ge 6.067 2.461 53.647", "Ge 3.937 5.746 40.140", "Ge 0.491 1.130 47.338", "Ge 0.096 5.277 43.200", "Ge 1.565 6.677 51.797", "H 2.090 7.804 52.651", "H 7.842 5.519 55.205", "H 6.179 1.213 54.505", "H 2.640 1.928 54.836", "O 0.214 0.012 41.078", "O 2.084 4.485 54.239", "O 0.081 3.915 37.808", "O 5.901 0.467 42.928", "O 3.892 6.291 48.899", "O 3.800 0.832 50.270", "O 2.076 4.175 48.887", "O 4.747 3.518 54.183", "O 7.968 1.583 45.735", "O 0.983 7.268 50.255", "O 1.238 6.215 44.125", "O 2.914 2.523 52.240", "O 0.085 3.632 43.806", "O 3.264 4.327 44.952", "O 0.445 5.264 41.492", "O 4.891 0.520 47.606", "O 5.910 3.576 45.775", "O 7.617 3.261 53.725", "O 7.942 7.558 47.687", "O 6.222 7.536 49.966", "O 5.136 3.178 43.106", "O 3.247 6.970 45.942", "O 0.230 5.807 52.554", "O 3.607 4.218 40.905", "O 7.422 5.123 49.091", "O 5.304 6.522 40.910", "O 7.964 2.341 48.502", "O 3.911 1.587 45.096", "O 7.930 6.376 38.868", "O 4.044 0.023 37.779", "O 3.775 6.534 43.144", "O 2.827 5.510 51.426", "O 2.232 1.192 47.402", "O 4.482 3.691 50.098", "O 4.445 5.407 38.508", "O 6.523 5.891 43.533", "O 0.478 4.294 46.552", "O 6.700 2.394 40.900", "O 3.469 2.679 38.524", "O 1.435 2.569 40.591", "O 7.966 1.238 38.552", "O 2.489 6.723 40.036", "O 4.019 1.459 41.088", "O 5.752 2.023 51.978"], "doped": ["Ge 3.587 1.566 37.120", "Ge 4.129 6.354 37.153", "Ge 8.286 2.055 37.045", "Ge 0.124 5.462 37.317", "Ge 5.941 1.996 35.915", "Ge 6.163 6.002 35.918", "N 1.910 1.494 36.157", "Ge 2.054 6.021 35.950", "Ge 6.000 4.022 34.506", "Ge 6.056 0.002 34.520", "Ge 1.918 8.179 34.782", "Ge 2.051 4.037 34.539", "Ge 4.006 4.081 33.096", "Ge 3.942 8.126 33.261", "Ge 8.068 0.145 33.166", "Ge 0.029 4.068 33.156", "Ge 4.021 2.051 31.741", "Ge 3.975 6.143 31.769", "Ge 0.023 2.103 31.702", "Ge 8.054 6.120 31.782", "Ge 6.024 2.071 30.317", "Ge 6.020 6.144 30.369", "Ge 2.029 2.063 30.301", "Ge 2.000 6.091 30.321", "Ge 6.015 4.114 28.944", "Ge 6.029 8.104 28.890", "Ge 2.007 0.060 28.888", "Ge 2.016 4.082 28.903", "Ge 4.026 4.092 27.492", "Ge 4.019 0.062 27.477", "Ge 0.004 0.065 27.470", "Ge -0.007 4.086 27.504", "Ge 4.020 2.078 26.072", "Ge 4.021 6.084 26.056", "Ge -0.003 2.081 26.069", "Ge 0.002 6.078 26.062", "Ge 6.022 2.066 24.644", "Ge 6.026 6.075 24.638", "Ge 2.009 2.074 24.652", "Ge 2.009 6.075 24.643", "Ge 6.022 4.067 23.218", "Ge 6.024 8.083 23.224", "Ge 2.008 8.087 23.231", "Ge 2.010 4.069 23.220", "Ge 4.016 4.060 21.799", "Ge 4.014 8.076 21.806", "Ge 0.004 8.077 21.804", "Ge 0.003 4.060 21.800", "Ge 4.015 2.050 20.381", "Ge 4.015 6.067 20.383", "Ge 0.003 2.051 20.380", "Ge 8.030 6.067 20.383", "Ge 6.022 2.043 18.961", "Ge 6.022 6.059 18.963", "Ge 2.009 2.043 18.960", "Ge 2.009 6.058 18.961", "Ge 6.022 4.049 17.542", "Ge 6.022 8.061 17.540", "Ge 2.008 8.061 17.539", "Ge 2.009 4.048 17.541", "Ge 4.015 4.040 16.120", "Ge 4.015 8.053 16.119", "Ge 0.001 8.053 16.119", "Ge 0.001 4.040 16.121", "Ge 4.015 2.031 14.700", "Ge 4.015 6.044 14.699", "Ge 0.001 2.031 14.700", "Ge 0.001 6.044 14.700", "Ge 6.021 2.022 13.280", "Ge 6.021 6.036 13.280", "Ge 2.008 2.023 13.280", "Ge 2.008 6.036 13.280", "Ge 6.021 4.027 11.861", "Ge 6.021 8.040 11.861", "Ge 2.008 8.040 11.861", "Ge 2.008 4.027 11.861", "Ge 4.014 4.016 10.445", "Ge 4.014 8.030 10.445", "Ge 0.001 8.030 10.444", "Ge 0.001 4.016 10.445", "Ge 4.014 2.007 9.034", "Ge 4.014 6.020 9.034", "Ge 0.000 2.007 9.034", "Ge 0.000 6.020 9.034", "Ge 6.020 2.007 7.615", "Ge 6.020 6.020 7.615", "Ge 2.007 2.007 7.615", "Ge 2.007 6.020 7.615", "H 6.020 0.818 6.652", "H 6.020 3.196 6.652", "H 6.020 7.209 6.652", "H 6.020 4.831 6.652", "H 2.007 3.196 6.652", "H 2.007 0.818 6.652", "H 2.007 4.831 6.652", "H 2.007 7.209 6.652", "Ge 7.568 3.196 45.470", "Ge 7.639 6.795 49.279", "Ge 2.906 5.909 44.563", "Ge 0.456 3.947 48.312", "Ge 5.382 6.777 42.631", "Ge 3.286 4.936 49.836", "Ge 0.052 1.420 40.245", "Ge 3.054 3.064 53.913", "Ge 3.013 2.590 40.213", "Ge 0.759 6.410 40.395", "Ge 4.530 3.076 44.696", "Ge 0.367 4.806 53.987", "Ge 4.250 2.284 51.121", "Ge 4.683 7.797 49.185", "Ge 3.565 0.492 46.447", "Ge 5.409 1.782 41.925", "Ge 6.067 2.461 53.647", "Ge 3.897 5.648 40.168", "Ge 0.491 1.060 47.358", "Ge 0.084 5.213 43.260", "Ge 1.567 6.673 51.798", "H 2.090 7.804 52.651", "H 7.842 5.519 55.205", "H 6.179 1.213 54.505", "H 2.640 1.928 54.836", "O 0.120 -0.132 41.053", "O 2.084 4.485 54.239", "O 0.390 3.722 37.604", "O 5.857 0.403 42.883", "O 3.865 6.282 48.898", "O 3.804 0.826 50.265", "O 2.078 4.147 48.875", "O 4.747 3.518 54.183", "O 7.940 1.512 45.767", "O 0.971 7.254 50.259", "O 1.223 6.154 44.187", "O 2.914 2.523 52.240", "O 0.059 3.564 43.845", "O 3.239 4.229 44.909", "O 0.473 5.156 41.567", "O 4.893 0.487 47.598", "O 5.861 3.483 45.748", "O 7.617 3.261 53.725", "O 7.930 7.490 47.701", "O 6.206 7.488 49.974", "O 5.113 3.084 43.046", "O 3.299 6.873 45.948", "O 0.230 5.807 52.554", "O 3.542 4.107 40.891", "O 7.426 5.063 49.141", "O 5.284 6.395 40.926", "O 7.989 2.272 48.536", "O 3.886 1.490 45.058", "O 7.892 6.050 38.947", "O 4.014 -0.013 37.799", "O 3.752 6.455 43.142", "O 2.819 5.496 51.424", "O 2.233 1.104 47.387", "O 4.481 3.684 50.097", "O 4.413 5.314 38.541", "O 6.509 5.843 43.563", "O 0.415 4.235 46.582", "O 6.637 2.252 40.768", "O 3.129 2.591 38.470", "O 1.371 2.430 40.736", "O 8.182 1.083 38.525", "O 2.459 6.645 40.069", "O 3.988 1.368 40.987", "O 5.751 2.018 51.979"]}, "notes_on_the_results": {"warnings": ["At the interface r²SCAN puts N 0.48 eV lower in place of O, so the main values aren't those of its lowest site.", "A form of the main sites' sort that r²SCAN puts up to 0.2 eV lower was set aside, in which an atom beside N bonds to one beside its copy in the next cell. Where such forms were tried in a wider cell of bulk-like Si, they didn't survive."]}, "run_times": ["r²SCAN relaxation in our DFT code, 54 runs (165 to 166 atoms): 320 to 1,899 s each on 16 vCPUs (AMD EPYC, Intel Xeon).", "search of the dopant's sites with the learned potential PET-MAD (165 atoms): 695 s on 16 vCPUs (Intel Xeon).", "r²SCAN relaxation in our DFT code, 21 runs (165 atoms): 577 to 3,056 s each on 32 vCPUs (AMD EPYC).", "r²SCAN single point in our DFT code, 21 runs (2 to 165 atoms): 6 to 657 s each on 16 vCPUs (AMD EPYC).", "r²SCAN single point in our DFT code, 9 runs (165 atoms): 458 to 3,572 s each on 60 vCPUs (Intel Xeon).", "r²SCAN single point in our DFT code, 9 runs (165 atoms): 230 to 711 s each on 32 vCPUs (AMD EPYC).", "HSE06 single point in our DFT code, 2 runs (165 atoms): 146 to 147 s each on 32 vCPUs (AMD EPYC).", "HSE06 single point in our DFT code, 8 runs (165 atoms): 277 to 626 s each on 60 vCPUs (Intel Xeon).", "HSE06 single point in our DFT code, 2 runs (2 to 9 atoms): 15 to 19 s each on 16 vCPUs (AMD EPYC).", "r²SCAN band edges of a bulk crystal in our DFT code, 2 runs (2 atoms): 4 to 6 s each on 16 vCPUs (AMD EPYC).", "HSE06 band edges of a bulk crystal in our DFT code (2 atoms): 6 s on 16 vCPUs (AMD EPYC)."]}